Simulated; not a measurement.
{"material": "amorphous SiO₂/largely crystalline HfO₂ with an oxide layer of 50% Hg and 50% Yb", "family": "dipole layers between amorphous silica and largely crystalline hafnia", "design": {"dopant": "Yb", "codopant": "Hg", "share": 50}, "added_cations_1e14_per_cm2": {"Hg": 3.63, "Yb": 3.63}, "method": "Learned potentials made this structure. NEP89 quenched the two films, and PET-MAD relaxed them, and then, with every mass set to 25 u, melted the middle of the stack at 5000 K, held it at 3200 K for 4.5 ps, cooled it to 1400 K in 9 ps and then to 100 K, and relaxed it. r²SCAN in VASP at 420 eV (PAW, Γ point, dipole correction) then relaxed it for up to 12 steps, towards 0.12 eV/Å. Atoms tagged 0 stayed where the potentials put them, and those tagged 2 moved as one body. A threshold shift is the vacuum step of a blank, which is the same stack with a layer of HfO₂, less this stack's. The learned potential is poor for open 4f shells, so it melted Lu in place of Yb, and only the DFT relaxation tells the two apart. There Yb is trivalent, with its 4f electrons held in the core, so their levels are left out of the gap. Our DFT code has no PAW file of Eu, Gd or Yb with 4f in the core, so VASP calculated these cells. The undoped ones are our DFT code's.", "check_against_measurements": "This method missed its check: for six elements, differences between mean shifts were 0.32 V off, where 0.25 was allowed and predicting no change gives 0.44. That supports a large change's direction, and not its size. The other quantities are unchecked. No measured shift was compared for Hg. No measured shift was compared for Yb.", "limits": "There is no silicon channel, gate metal or fixed charge, and the layer was put at the interface by hand. The potentials have no explicit long-range electrostatics. PET-MAD's energies favour large dipoles more than r²SCAN's do, so it probably exaggerates differences between layers. The slab's free faces can set its gap. The melt's height is fixed by an assumed volume for each oxide, which the added thickness mostly repeats.", "note": "This is one small glass. Its step scatters from glass to glass by 0.6 to 1.2 V, depending on the layer, so only the mean of many is a prediction. A state's shares are of its weight inside VASP's PAW spheres, and another division would give other shares.", "zero_of_the_shifts": "The blank only adds HfO₂ to HfO₂, which should shift nothing, yet its vacuum step lies 0.26 ± 0.05 V from that of the stack with no layer, for an unknown cause. So the zero of these shifts is unsure by about that much, and those from the blank were mostly more negative than the measured ones.", "left_out_of_the_mean_because": "the gap was under 0.2 eV", "r2SCAN": {"vacuum_step_hafnia_less_silica_eV": -1.694, "slab_gap_eV": 0.035, "highest_filled_state_shares": {"O": 0.92, "Si": 0.0, "Hf": 0.06, "Yb": 0.01, "Hg": 0.01}, "lowest_empty_state_shares": {"O": 0.82, "Si": 0.0, "Hf": 0.02, "Yb": 0.01, "Hg": 0.14}, "threshold_shift_V": 0.592, "largest_force_left_eV_per_angstrom": 0.286, "dopants": {"Hg": {"effective_coordination_number": 1.68, "oxygen_bond_angstrom": 2.068, "share_of_its_oxygens_on_Si": 0.86, "share_of_its_oxygens_on_Hf": 0.29}, "Yb": {"effective_coordination_number": 5.29, "oxygen_bond_angstrom": 2.208, "share_of_its_oxygens_on_Si": 0.67, "share_of_its_oxygens_on_Hf": 0.52}}, "Si_O_Si_bridges": 35, "oxygens_on_one_Si": 26, "O_O_bonds": 0}, "structure_from_the_learned_potentials": {"cell_angstrom": [10.5, 10.5, 29.0], "elements": "O Si O Si O O Si Si O Si O Si O O O O Si O O O O Si Si O O O Si O O O O O Si O O O O Si O O O O Si O O Si Si Si O O O Si O O Si O O O O O O Si Si O O O O O Si Si Si Si O O O O O Hf O Hf O Hf O O O O Hf O O O Hf O O O Hf Hf O O O O O Hf O O O Hf O O O O O Hf Hf Hf Hf Hf Hf O O Hf O O O O Hf Hf O Hf O O Hf O Hf O O O O Hf Hf Hf O O O O Yb O O Hg Hg O O O Yb O O O Hg O Yb Hg Yb O", "tags": "110001111000001110101000011001101010100010010100000011001001111111111100121211121111221212211211111221221222122112122122212212122222111122121211111111111111111111", "positions_angstrom": [[3.094, 3.014, 13.554], [7.228, 3.83, 10.82], [5.775, 4.204, 5.536], [0.482, 7.724, 6.18], [7.397, 4.171, 7.546], [3.008, 3.72, 9.893], [5.564, 0.002, 10.754], [3.194, 6.096, 16.531], [4.786, 1.383, 10.878], [7.151, 4.893, 6.099], [1.87, 5.605, 8.415], [2.647, 4.184, 8.425], [4.549, 8.046, 6.437], [10.038, 4.964, 7.411], [7.058, 2.711, 9.636], [6.104, 3.679, 11.938], [6.267, 6.587, 9.844], [0.224, 9.252, 5.635], [7.442, 7.761, 9.856], [6.677, 8.81, 7.55], [4.434, 9.437, 10.187], [1.114, 0.074, 6.088], [10.056, 5.0, 5.78], [2.691, 8.866, 8.341], [0.391, 0.531, 7.456], [8.786, 3.839, 11.304], [3.761, 7.04, 11.836], [0.072, 7.45, 7.755], [1.223, 1.496, 5.307], [10.198, 5.731, 9.933], [9.889, 7.302, 16.151], [8.544, 4.627, 5.275], [2.904, 9.037, 9.926], [0.797, 4.043, 5.299], [5.157, 6.772, 10.984], [3.434, 2.932, 5.591], [6.798, 10.313, 9.656], [5.918, 7.465, 7.068], [4.088, 4.281, 7.69], [10.306, 6.548, 5.297], [5.212, 0.306, 17.736], [8.363, 1.619, 7.641], [0.286, 5.98, 8.436], [1.001, 1.205, 12.202], [2.669, 10.062, 6.141], [9.467, 2.562, 15.019], [9.507, 0.617, 8.263], [7.537, 9.067, 8.896], [5.611, 6.534, 8.361], [2.092, 7.518, 6.128], [8.942, 9.605, 8.368], [4.738, 3.371, 6.493], [7.461, 0.682, 16.401], [10.003, 0.955, 9.819], [7.131, 2.637, 8.031], [1.788, 3.089, 7.553], [10.141, 5.796, 12.596], [5.706, 2.26, 7.264], [6.842, 6.506, 6.131], [9.844, 2.096, 16.636], [6.221, 10.147, 12.186], [0.499, 0.349, 10.962], [6.343, 10.063, 16.816], [5.76, 9.137, 15.686], [7.099, 5.272, 10.104], [1.751, 10.101, 10.283], [2.222, 6.877, 17.594], [2.644, 7.664, 10.772], [3.267, 1.846, 14.677], [10.128, 4.744, 11.283], [1.808, 2.898, 5.915], [3.081, 8.616, 6.775], [2.829, 9.432, 17.014], [1.933, 9.071, 23.721], [8.72, 1.327, 19.052], [5.434, 9.069, 23.717], [9.032, 4.607, 20.176], [0.166, 8.295, 19.884], [2.487, 0.606, 19.765], [3.684, 2.671, 23.283], [9.549, 1.272, 14.102], [3.642, 9.724, 18.802], [7.406, 9.332, 17.945], [2.654, 2.29, 16.121], [3.686, 4.141, 21.892], [7.186, 4.14, 21.901], [8.962, 6.246, 17.449], [1.942, 6.628, 23.665], [2.249, 8.28, 19.823], [0.183, 4.144, 21.904], [7.183, 2.667, 23.287], [4.547, 2.74, 19.16], [5.621, 10.236, 20.134], [8.933, 6.627, 23.672], [3.387, 6.521, 19.469], [2.83, 2.655, 19.924], [4.789, 1.294, 14.707], [7.266, 3.459, 18.483], [10.226, 9.7, 11.996], [1.937, 3.82, 23.713], [7.188, 1.414, 21.701], [0.99, 8.503, 16.48], [3.692, 6.669, 21.706], [0.176, 1.418, 21.706], [2.288, 4.938, 20.09], [5.436, 5.258, 22.189], [0.181, 9.389, 21.907], [7.187, 6.667, 21.71], [9.916, 4.521, 17.38], [3.682, 9.389, 21.9], [8.932, 3.818, 23.721], [9.388, 3.277, 18.908], [1.182, 3.458, 16.699], [3.685, 7.92, 23.293], [0.58, 10.485, 13.851], [0.183, 7.922, 23.3], [8.934, 5.259, 22.196], [2.477, 0.468, 14.318], [5.435, 1.375, 23.653], [7.184, 7.919, 23.297], [3.683, 1.414, 21.701], [8.813, 9.064, 20.236], [7.186, 9.386, 21.902], [5.435, 6.625, 23.666], [9.192, 0.222, 17.387], [0.182, 2.671, 23.291], [10.356, 10.09, 15.82], [5.435, 0.003, 22.184], [0.186, 6.67, 21.715], [8.932, 9.07, 23.725], [1.932, 0.006, 22.189], [5.431, 3.817, 23.713], [6.144, 5.098, 18.371], [0.106, 9.435, 18.217], [7.13, 5.574, 16.62], [7.358, 6.689, 18.859], [1.932, 1.379, 23.657], [8.932, 0.007, 22.19], [6.926, 8.446, 19.761], [1.937, 5.26, 22.191], [0.287, 3.518, 14.826], [8.93, 1.376, 23.664], [1.142, 2.898, 18.687], [5.19, 5.465, 20.089], [1.662, 4.666, 13.459], [2.213, 4.987, 15.826], [0.915, 3.908, 11.655], [6.638, 8.353, 13.013], [10.127, 7.721, 12.167], [10.137, 6.784, 18.932], [4.844, 8.031, 19.107], [3.237, 5.639, 12.426], [6.385, 1.579, 19.2], [4.08, 8.178, 12.926], [4.22, 5.425, 17.656], [3.882, 7.005, 15.454], [6.917, 6.541, 14.762], [1.462, 8.629, 14.527], [3.772, 9.046, 14.817], [6.462, 2.368, 14.583], [4.061, 3.17, 11.553], [8.132, 3.429, 14.831]]}, "structure_after_r2SCAN": {"cell_angstrom": [10.5, 10.5, 29.0], "elements": "O Si O Si O O Si Si O Si O Si O O O O Si O O O O Si Si O O O Si O O O O O Si O O O O Si O O O O Si O O Si Si Si O O O Si O O Si O O O O O O Si Si O O O O O Si Si Si Si O O O O O Hf O Hf O Hf O O O O Hf O O O Hf O O O Hf Hf O O O O O Hf O O O Hf O O O O O Hf Hf Hf Hf Hf Hf O O Hf O O O O Hf Hf O Hf O O Hf O Hf O O O O Hf Hf Hf O O O O Yb O O Hg Hg O O O Yb O O O Hg O Yb Hg Yb O", "tags": "110001111000001110101000011001101010100010010100000011001001111111111100121211121111221212211211111221221222122112122122212212122222111122121211111111111111111111", "positions_angstrom": [[2.94, 3.097, 13.62], [7.206, 3.825, 10.829], [5.775, 4.204, 5.536], [0.482, 7.724, 6.18], [7.397, 4.171, 7.546], [2.983, 3.706, 9.898], [5.498, 0.105, 10.679], [2.762, 6.168, 16.411], [4.74, 1.519, 10.793], [7.151, 4.893, 6.099], [1.87, 5.605, 8.415], [2.647, 4.184, 8.425], [4.549, 8.046, 6.437], [10.038, 4.964, 7.411], [7.063, 2.712, 9.643], [6.055, 3.666, 11.936], [6.264, 6.595, 9.843], [0.224, 9.252, 5.635], [7.442, 7.765, 9.857], [6.677, 8.81, 7.55], [4.337, 9.532, 10.256], [1.114, 0.074, 6.088], [10.056, 5.0, 5.78], [2.691, 8.866, 8.341], [0.391, 0.531, 7.456], [8.757, 3.88, 11.341], [3.731, 7.002, 11.785], [0.072, 7.45, 7.755], [1.223, 1.496, 5.307], [10.174, 5.747, 9.921], [9.421, 7.429, 16.037], [8.544, 4.627, 5.275], [2.845, 9.024, 9.92], [0.797, 4.043, 5.299], [5.164, 6.82, 10.993], [3.434, 2.932, 5.591], [6.74, 10.305, 9.64], [5.918, 7.465, 7.068], [4.088, 4.281, 7.69], [10.306, 6.548, 5.297], [4.798, 0.373, 17.519], [8.363, 1.619, 7.641], [0.286, 5.98, 8.436], [0.934, 1.216, 12.158], [2.669, 10.062, 6.141], [9.176, 2.657, 14.811], [9.507, 0.617, 8.263], [7.537, 9.067, 8.896], [5.611, 6.534, 8.361], [2.092, 7.518, 6.128], [8.942, 9.605, 8.368], [4.738, 3.371, 6.493], [7.096, 0.688, 16.164], [9.966, 1.007, 9.796], [7.131, 2.637, 8.031], [1.788, 3.089, 7.553], [10.169, 5.833, 12.553], [5.706, 2.26, 7.264], [6.842, 6.506, 6.131], [9.468, 2.188, 16.45], [6.158, 10.416, 12.153], [0.411, 0.345, 10.933], [5.956, 10.116, 16.648], [5.392, 9.108, 15.554], [7.059, 5.269, 10.133], [1.63, 10.005, 10.301], [1.78, 6.979, 17.433], [2.635, 7.597, 10.696], [3.002, 1.919, 14.755], [10.108, 4.763, 11.254], [1.808, 2.898, 5.915], [3.081, 8.616, 6.775], [2.424, 9.468, 16.86], [1.41, 9.223, 23.508], [8.282, 1.435, 18.843], [4.91, 9.221, 23.504], [8.498, 4.779, 19.947], [-0.309, 8.377, 19.747], [2.032, 0.749, 19.524], [3.161, 2.824, 23.07], [9.244, 1.36, 13.896], [3.214, 9.84, 18.658], [6.973, 9.441, 17.82], [2.331, 2.409, 16.157], [3.163, 4.293, 21.679], [6.662, 4.292, 21.688], [8.527, 6.327, 17.321], [1.419, 6.78, 23.452], [1.775, 8.425, 19.62], [-0.34, 4.296, 21.691], [6.66, 2.819, 23.074], [4.113, 2.842, 18.995], [5.089, 10.378, 19.933], [8.41, 6.779, 23.459], [2.926, 6.655, 19.306], [2.396, 2.757, 19.756], [4.522, 1.36, 14.806], [6.825, 3.557, 18.341], [10.02, 9.761, 11.928], [1.414, 3.972, 23.5], [6.664, 1.567, 21.488], [0.556, 8.591, 16.385], [3.169, 6.822, 21.493], [-0.347, 1.57, 21.493], [1.797, 5.097, 19.89], [4.913, 5.411, 21.976], [-0.342, 9.542, 21.694], [6.663, 6.82, 21.497], [9.479, 4.604, 17.216], [3.159, 9.542, 21.687], [8.408, 3.971, 23.508], [8.942, 3.377, 18.742], [0.753, 3.502, 16.603], [3.162, 8.073, 23.08], [0.306, 10.586, 13.798], [-0.34, 8.075, 23.087], [8.41, 5.412, 21.983], [2.187, 0.559, 14.37], [4.912, 1.528, 23.44], [6.66, 8.072, 23.084], [3.159, 1.567, 21.488], [8.33, 9.13, 20.064], [6.662, 9.539, 21.689], [4.912, 6.778, 23.453], [8.785, 0.321, 17.217], [-0.341, 2.824, 23.078], [10.049, 10.234, 15.711], [4.911, 0.155, 21.97], [-0.338, 6.822, 21.502], [8.408, 9.223, 23.512], [1.409, 0.159, 21.976], [4.908, 3.97, 23.5], [5.701, 5.195, 18.231], [-0.374, 9.493, 18.066], [6.706, 5.595, 16.47], [6.893, 6.801, 18.666], [1.409, 1.532, 23.444], [8.409, 0.159, 21.977], [6.445, 8.526, 19.606], [1.413, 5.412, 21.978], [0.037, 3.56, 14.655], [8.406, 1.529, 23.451], [0.637, 3.014, 18.582], [4.717, 5.601, 19.911], [1.555, 4.763, 13.469], [1.792, 5.037, 15.744], [0.924, 3.929, 11.59], [6.356, 8.598, 13.103], [10.067, 7.766, 12.094], [9.726, 6.85, 18.768], [4.385, 8.146, 18.942], [3.26, 5.561, 12.348], [5.941, 1.667, 18.995], [3.93, 8.176, 12.885], [3.809, 5.538, 17.509], [3.419, 7.022, 15.271], [6.533, 6.493, 14.595], [1.086, 8.693, 14.408], [3.365, 9.084, 14.764], [6.155, 2.522, 14.575], [3.959, 3.303, 11.645], [7.874, 3.582, 14.628]]}, "run_times": ["melt and quench of 2 cells with the learned potential PET-MAD, 64 runs (162 atoms): 2,066 to 5,110 s each on 4 vCPUs (AMD EPYC, Intel Xeon).", "r²SCAN relaxation in VASP, 114 runs (162 atoms): 1,235 to 19,064 s each on 16 vCPUs (AMD EPYC, Intel Xeon).", "HSE06 single point in VASP, 3 runs (162 atoms): 1,603 to 1,974 s each on 16 vCPUs (AMD EPYC)."]}